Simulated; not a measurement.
{"formula": "LaNiO3", "space_group": "R-3c", "property": "magnetic moments under pressure", "method": {"name": "r²SCAN+U (U = 2.4 eV on Ni), from cells of slightly less and more volume with the shape and atoms relaxed, at 0 K", "program": "dft", "known_error": "In our tests of r²SCAN on three strongly magnetic metals, the net moment's fall with pressure was within 12% of the measured one in two of them, but three times too small in YFe₂, and in 29 crystals whose d ln m/d ln V was 1 or more, another meta-GGA found no magnetic order in half, and typically differed by a factor of two in the rest."}, "notes": ["The remaining notes are on the crystal's structure and ground state.", "r²SCAN+U can choose the wrong magnetic order, or give one to a crystal that really has none."], "caution": "Some of these results are doubtful; see the notes after them.", "structure": {"cell": {"a": 5.482, "c": 13.121}, "sites": [["La", "6a", 0, 0, 0.25], ["Ni", "6b", 0, 0, 0], ["O", "18e", 0.4462, 0, 0.25]], "relaxed_in": "r²SCAN+U (U = 2.4 eV on Ni)", "starting_structure": "a calculated one from the Materials Project"}, "values": {"log_moment_slope_with_log_volume": 1.41, "hydrostatic_bulk_modulus_GPa": 174}, "measured": ["The measured bulk modulus is about 188 GPa, at room temperature (quoted by Masys and Jonauskas, arXiv:1501.07722, 2015).", "Crystals usually soften as they warm, so a modulus that is measured at room temperature tends to lie below the true one at 0 K.", "Measured: bulk modulus 188 GPa (powder, room-temperature measurement)."], "ground_state": {"method": "r²SCAN+U", "program": "dft", "energy_above_hull_meV_per_atom": 0, "magnetic_order": "ferromagnetic"}, "notes_on_the_results": {"notes": ["With 2% less and more volume (steps of 0.02 in ln V), and the shape and atoms relaxed, in the same magnetic order, the pressure changes by +3.64 and −3.30 GPa, which is a bulk modulus of 174 GPa. Each 1% of volume changes a by 0.35% and c by 0.29%.", "The integral of the spin density's size, which is 0.31 μB per atom, changes by −2.67% when squeezed and by +2.99% when stretched, so d ln m/d ln V is 1.41. The net moment doesn't change.", "Its elastic constants didn't settle whether the structure is mechanically stable, and these results are for it with its symmetry kept.", "The remaining notes are on the crystal's structure and ground state.", "The crystal's relaxation began in space group P-1 with 10 atoms in the primitive cell, and ended within 0.03 Å of the higher symmetry of space group R-3c.", "The crystal comes out as a metal with its U, which suits insulators: a U favours moments, and an order of charges or orbitals that would open a gap can be missed."]}, "run_times": {"this_property": ["r²SCAN+U relaxation in a fixed cell, 11 runs (10 atoms, 9×9×9 k-mesh, spin-polarised): from 39 s (1 step) to 3.6 min (11 steps) on 16 vCPUs (AMD EPYC), summing to 21 min."]}}